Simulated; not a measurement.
{"formula": "CaTiN2", "space_group": "Pmmn", "property": "band gap under pressure", "method": {"name": "r²SCAN, from cells of slightly less and more volume with the shape and atoms relaxed, at 0 K", "program": "dft", "known_error": "In our tests of r²SCAN on nine mostly stiff crystals without moments, the gap's dE/d ln V was on average 1.0 eV from the measured one and its dE/dP 7 meV per GPa, though a soft crystal's error per GPa can be many times that."}, "values": {"gap_slope_with_pressure_meV_per_GPa": -20.2, "gap_slope_with_log_volume_eV": 2.43, "least_direct_gap_slope_with_log_volume_eV": 2.43, "hydrostatic_bulk_modulus_GPa": 121}, "structure": {"origin_choice": 2, "cell": {"a": 3.633, "b": 3.905, "c": 7.531}, "sites": [["Ca", "2a", 0.25, 0.25, 0.1503], ["Ti", "2a", 0.25, 0.25, 0.5926], ["N", "2a", 0.25, 0.25, 0.8361], ["N", "2b", 0.25, 0.75, 0.5249]], "relaxed_in": "r²SCAN", "starting_structure": "a measured one from the Crystallography Open Database"}, "ground_state": {"method": "r²SCAN", "program": "dft", "energy_above_hull_meV_per_atom": 0, "band_gap_eV": 1.09, "magnetic_order": "none"}, "notes_on_the_results": {"notes": ["With 2% less and more volume (steps of 0.02 in ln V), and the shape and atoms relaxed, the pressure changes by +2.51 and −2.31 GPa, which is a bulk modulus of 121 GPa. Each 1% of volume changes a by 0.83%, b by −0.15% and c by 0.33%.", "The r²SCAN gap changes by −51 meV when squeezed and by +47 meV when stretched, so dE/d ln V is 2.43 eV and dE/dP is −20.2 meV per GPa.", "The gap stays direct, so the least direct gap has nearly the same slope.", "The remaining notes are on the crystal's structure and ground state.", "At its size, the gap in r²SCAN is typically 20 to 40% too narrow, by our tests, and can be under half the real one."]}, "run_times": {"this_property": ["r²SCAN relaxation in a fixed cell, 6 runs (8 atoms, 392 k-points): from 5 s (1 step) to 21 s (5 steps) on 16 vCPUs (AMD EPYC), summing to 97 s.", "r²SCAN single point with band energies, 3 runs (8 atoms, bands at 72 k-points): from 9 s (100 k-points) to 9 s (72 k-points) on 4 vCPUs (AMD EPYC), summing to 27 s.", "Together these used 28 vCPU-minutes."]}}